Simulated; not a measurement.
{"formula": "LaYRh2Ga2", "space_group": "P-3m1", "property": "optical response and colour of a metal", "method": {"name": "r²SCAN", "program": "dft", "known_error": "In our tests on 21 metals, its reflectance near 633 nm missed the measured one by 4 percentage points in the median, but by 19 to 28 in copper, TiN and AuAl₂, and in an earlier test by 38 in VN."}, "notes": ["The spectrum is that of independent particles, without local fields or spin–orbit coupling. The free electrons' damping isn't calculated, but taken as 0.1 eV. The transitions between bands are smeared by 0.1 eV, and their lifetimes, which would smooth peaks and dips, are left out.", "A reflectance is a flat surface's at normal incidence, and the colour is that of its mirror reflection in daylight. They and ε are means over polarisations. The film is free-standing and has that mean ε, and the sunlight is AM1.5G. The sphere is far smaller than the wavelength, and a value for a range is a mean over photon energy.", "r²SCAN misplaces the f levels of La, so the transitions from or to them are unreliable.", "The lowest plasmon is taken as the first energy at which ε₁ rises through zero with an ε₂ under 2, or under 5 if that zero is sharp. The strongest peak of energy loss can lie far higher. Over 8 eV ε₁ often grazes zero, so the plasmon can be many eV wide, and another zero could have counted. Its energy hasn't been tested against measurement."], "structure": {"cell": {"a": 4.348, "c": 7.675}, "sites": [["La", "1a", 0, 0, 0], ["Y", "1b", 0, 0, 0.5], ["Rh", "2d", "1/3", "2/3", 0.2758], ["Ga", "2d", "1/3", "2/3", 0.7248]], "relaxed_in": "r²SCAN", "starting_structure": "a calculated one from the Alexandria database"}, "values": {"unscreened_plasma_energy_of_free_electrons_eV": 4.51, "least_unscreened_plasma_energy_over_polarisations_eV": 3.17, "polarisation_of_plasmon_and_onset": "across c", "lowest_plasmon_eV": 13.3, "interband_onset_eV": null, "reflectance_percent": {"450 nm": 51, "550 nm": 54, "633 nm": 56, "650 nm": 56}, "permittivity_at_633_nm": {"ε1": -1.9, "ε2": 17}, "interband_ε2": {"0.5 eV": 68, "0.75 eV": 45, "1 eV": 32, "1.25 eV": 23, "1.5 eV": 18, "2 eV": 16, "3 eV": 12, "5 eV": 4.2}, "plasmonic_quality_−ε1/ε2_at_633_nm": 0.11, "colour_CIELAB": {"L*": 78, "a*": 1, "b*": 2, "C*": 2}, "sunlight_absorbed_by_an_opaque_piece_percent": 39, "daylight_through_a_10_nm_film_percent": 27, "width_of_hyperbolic_range_eV": 0.0, "absorption_of_a_small_sphere_in_water_um2_per_um3": {"400 to 700 nm": 19, "700 to 1350 nm": 5.6}, "mean_interband_ε2_from_800_to_2500_nm": 35}, "ground_state": {"method": "r²SCAN", "program": "dft", "energy_above_hull_meV_per_atom": 54, "magnetic_order": "none"}, "notes_on_the_results": {"notes": ["The free electrons' plasma energy is 4.51 eV (5.0 across c and 3.2 along c). The plasmon is given for light polarised across c, where the crystal conducts best. That polarisation's ε₁ first rises through zero at 5.27 eV, but with an ε₂ of 4.8 that is too damped to count as a plasmon. With such a loss a zero counts only if its width is under a fifth of its energy, and this one's width is more than that energy. The lowest zero that is sharp, or has little loss, is the plasmon at 13.30 eV. By axis, the lowest plasmons are: none under 8 eV (a zero at 5.27 eV is too damped) across c and 6.37 eV (a zero at 0.93 eV is too damped) along c.", "Up to 8 eV, the mean ε₂ of the transitions between bands has a local peak of 5.6 at 6.4 eV. For light polarised across c, the ε₂ of the transitions between bands is already over 1 at 0.3 eV, the lowest energy that is looked at, so no onset is given. A clear window, in which it stays under 1 just above the plasmon, is looked for only where the plasmon lies under 5 eV.", "At 633 nm, by axis, ε is −5.5 + 13i across c and 5.3 + 24i along c. Depending on the polarisation, it reflects 57% across c and 53% along c, a contrast of 4 points.", "The absorption of a small sphere of it in water has no strong, clear peak between 0.5 and 5 eV, but rises to 102 μm² per μm³ by 5 eV. The sphere's plasmon needs ε₁ near −3.5 and a small ε₂.", "From 0.93 eV to 2.19 eV, ε₁ is negative for one polarisation and positive for another, and that is the widest of several such stretches. But to count as hyperbolic it has to be larger in size than ε₂ in both, and no such range is 0.05 eV wide. Within that stretch it comes nearest at 1.72 eV, where ε is −7.7 + 13i across c and 6.8 + 20i along c."]}, "run_times": {"this_property": ["r²SCAN single point with independent-particle optics (6 atoms, 576 k-points, 106 bands, k·p interpolation between the k-points): 57 s on 4 vCPUs (AMD EPYC)."]}}